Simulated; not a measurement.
{"formula": "KCu3P3O8F6", "space_group": "C2/c", "property": "orbital make-up of the electronic states", "method": {"name": "r²SCAN+U (U = 3 eV on Cu), with Löwdin's projections of the states", "program": "our DFT code", "known_error": "In our tests on eleven compounds of Cr to Ni, VASP's U, which acts on other orbitals than our DFT code's, gave the d states 1 to 9 points more of the valence edge, in one made the lowest empty state another band's, and moved the d states' centre up by up to 0.4 eV and the anion's p down by up to 0.6 in the five where those were compared, while another choice of orbitals often changes a share by 10 to 60% of itself."}, "notes": ["Our DFT code projects the states on free atoms' orbitals, made orthogonal by Löwdin's method, and our own script averages over energy, so counts and shares are approximate.", "A shell's centre is the mean energy of the middle 80% of its filled states, over all its element's atoms, and its marks are the means around their 10% and 90% points. Its count includes its share of the bonds, so a formally empty shell has one too.", "What a shell has below the lowest energy that is counted, as in the 2s bands of N, O and F, is left out, so its count can be short.", "Energies are from the valence-band top, and states are counted down to −12 eV, or −17 for K 3p. A shell may have gaps between its marks, so its centre is a mean and needn't be a level. Weight in a distant band can pull a mark far out, and the centre too.", "The U lowers the filled states of the shell that it acts on and raises the empty ones, so these figures depend on its size.", "The shares of the highest filled and the lowest empty state are means over any states that are degenerate with them. Those within 0.3 eV can differ, since a flatter band nearby can outweigh that state.", "The rest of the states lies in shells that aren't named, such as most elements' outer s, or in no orbital, as between the atoms. Most metals' empty p shells aren't projected on, so their neighbours' counts and shares take in part of that weight.", "The remaining notes are on the crystal's structure and ground state.", "In our tests on ten oxides and oxychlorides of divalent Cu, the gap in r²SCAN with a U missed measured ones by 0.4 eV on average, and was from 1.0 too narrow to 0.4 too wide.", "r²SCAN+U can choose the wrong magnetic order, or give one to a crystal that really has none."], "caution": "The crystal's structure or ground state is in some doubt; see the notes after the results.", "values": {"filled_shells": {"K 3p": {"electrons_per_atom": 6.0, "centre_eV": -11.77, "lower_mark_eV": -11.8, "upper_mark_eV": -11.7}, "Cu 3d": {"electrons_per_atom": 9.1, "centre_eV": -2.97, "lower_mark_eV": -5.3, "upper_mark_eV": -0.9}, "P 3p": {"electrons_per_atom": 1.0, "centre_eV": -5.69, "lower_mark_eV": -8.0, "upper_mark_eV": -2.2}, "O 2p": {"electrons_per_atom": 5.1, "centre_eV": -3.17, "lower_mark_eV": -6.8, "upper_mark_eV": -0.8}, "F 2p": {"electrons_per_atom": 5.6, "centre_eV": -4.7, "lower_mark_eV": -8.1, "upper_mark_eV": -1.4}}, "shares_within_0.3_eV_of_the_valence_band_top_percent": {"O 2p": 38, "Cu 3d": 36, "F 2p": 24, "the rest": 2}, "shares_within_0.3_eV_of_the_conduction_band_bottom_percent": {"Cu 3d": 76, "O 2p": 15, "P 3p": 1, "F 2p": 1, "the rest": 6}, "shares_of_the_highest_filled_state_percent": {"Cu 3d": 48, "F 2p": 30, "O 2p": 19, "the rest": 2}, "shares_of_the_lowest_empty_state_percent": {"Cu 3d": 78, "O 2p": 12, "P 3p": 2, "F 2p": 1, "the rest": 7}, "other_spins_edge_below_the_valence_band_top_eV": 0.09, "other_spins_edge_above_the_conduction_band_bottom_eV": 2.67, "top_and_bottom_have_opposite_spins": false}, "structure": {"cell": {"a": 19.052, "b": 7.609, "c": 7.718, "beta": 102.37}, "sites": [["K", "4e", 0, 0.1752, 0.25], ["Cu", "4c", 0.25, 0.25, 0], ["Cu", "8f", 0.1637, 0.4725, 0.3149], ["P", "4e", 0, 0.6286, 0.25], ["P", "8f", 0.1729, 0.173, 0.5887], ["O", "8f", 0.0606, 0.4709, 0.7065], ["O", "8f", 0.1325, 0.2671, 0.4254], ["O", "8f", 0.1941, 0.2915, 0.7511], ["O", "8f", 0.2329, 0.0548, 0.5621], ["F", "8f", 0.0273, 0.2354, 0.9006], ["F", "8f", 0.1131, 0.0469, 0.6339], ["F", "8f", 0.1706, 0.349, 0.0704]], "relaxed_in": "r²SCAN+U (U = 3 eV on Cu)", "starting_structure": "a calculated one from the Materials Project"}, "ground_state": {"method": "r²SCAN+U", "program": "our DFT code", "energy_above_hull_meV_per_atom": 19, "magnetic_order": "ferromagnetic", "kind_of_order_is_decided_in_this_method": false}, "notes_on_the_results": {"notes": ["The highest energy at which K 3p holds most of the states is −11.66 eV, and the next band begins 1.50 eV above that.", "The remaining notes are on the crystal's structure and ground state.", "The magnetic order is undecided, since the lowest states are too close to rank with confidence.", "The electrons with a U may settle in several states, and this is the lowest that a search found in this cell."]}, "run_times": {"this_property": ["Our DFT code, r²SCAN+U single point with density of states (42 atoms, 4×4×4 k-mesh, 8×8×8 k-mesh for the density of states, spin-polarised): 4.8 min on 16 vCPUs (AMD EPYC)."]}}